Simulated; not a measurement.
{"formula": "Sc4HfRu", "space_group": "P4/mmm", "property": "relaxed structure and formation energy", "method": {"name": "r²SCAN", "program": "dft", "known_error": "On alloys and other crystals with few anions or none in our tests, it missed measured formation enthalpies by 0.05 eV per atom and volumes by 1.5% on average. Its competing phases and elements may have used any of our builds. Put on one zero, their energies agreed within 0.13 meV per atom in nine of ten, but about one magnetic run in fifty ended in another state."}, "notes": ["A learned potential took the relaxation's first steps, and DFT finished it. No distortion of lower symmetry was looked for, except any that an order of spins or orbitals brings, so the crystal may be unstable against one.", "The values with spin–orbit coupling rest on a further run, with no atom moved. All the others leave it out.", "The hull is built from a list of measured and predicted phases of these elements, in the same method. Most of those were relaxed by a learned potential and then loosely by DFT, which in a few left the potential's cell as it was.", "In our tests the cohesive energies of 22 transition metals missed by 0.4 eV per atom on average, and a compound carries its elements' errors in proportion.", "The states at the Fermi level are averaged over about 0.1 eV.", "A label such as Sc1 counts that element's sites, in the structure's order.", "The formation energy is relative to hcp Sc (ferromagnetic in r²SCAN, unlike the real metal; the moments lower that metal by about 40 meV per Sc atom), hcp Hf and hcp Ru.", "Our list of phases has no other structure of this formula, so none was compared."], "values": {"formation_energy_eV_per_atom": -0.209, "energy_above_hull_meV_per_atom": 79, "cohesive_energy_eV_per_atom": 5.0, "band_gap_eV": 0.0, "states_at_fermi_level_per_eV_per_atom": 0.91, "unenhanced_sommerfeld_coefficient_mJ_per_K2_per_mol_of_atoms": 2.14, "density_g_per_cm3": 5.8, "volume_Å3_per_atom": 21.93, "magnetic_order": "none", "formation_energy_with_spin_orbit_eV_per_atom": -0.211, "band_gap_with_spin_orbit_eV": 0.0, "states_at_fermi_level_with_spin_orbit_per_eV_per_atom": 0.88, "dimensions_of_bonding": 3, "is_polar": false, "nearest_neighbours_Å": {"Sc–Ru": 2.74, "Sc–Hf": 3.15}, "neighbours": {"Sc1": "4 Ru at 2.74 Å and 9 Sc (1 at 3.03, 4 at 3.23 and 4 at 3.47 Å)", "Sc2": "4 Hf at 3.15 Å and 8 Sc (4 at 3.23 and 4 at 3.47 Å) [cuboctahedron]", "Hf": "8 Sc at 3.15 Å and 4 Hf at 3.23 Å [cuboctahedron]", "Ru": "8 Sc at 2.74 Å [cube]"}, "shortest_distances_of_other_pairs_Å": {"Ru–Ru": 3.23}, "lowest_mixture_of_other_formulas": [{"formula": "Sc", "share_of_atoms": 0.667}, {"formula": "HfRu", "space_group": "Pm-3m", "share_of_atoms": 0.333, "formation_energy_eV_per_atom": -0.864, "structure_is_from": "the Materials Project"}], "energy_above_that_mixture_meV_per_atom": 79}, "structure": {"cell": {"a": 3.233, "c": 12.585}, "sites": [["Sc", "2g", 0, 0, 0.3796], ["Sc", "2h", 0.5, 0.5, 0.1719], ["Hf", "1a", 0, 0, 0], ["Ru", "1d", 0.5, 0.5, 0.5]], "relaxed_in": "r²SCAN", "before_relaxation": {"source": "a calculated one from the Alexandria database", "space_group": "P4/mmm", "cell": {"a": 3.234, "c": 12.493}, "sites": [["Sc", "2g", 0, 0, 0.3776], ["Sc", "2h", 0.5, 0.5, 0.1717], ["Hf", "1a", 0, 0, 0], ["Ru", "1d", 0.5, 0.5, 0.5]]}}, "notes_on_the_results": {"notes": ["No lower state came from starting with parallel or opposed spins."]}, "run_times": {"relaxation_and_ground_state": ["The learned potential PET-MAD, first guess at the structure, which DFT may not use (6 atoms): 9 s on 4 vCPUs (AMD EPYC).", "r²SCAN single point, 20 runs: from 9 s (6 atoms, 256 k-points, light settings) to 31 s (12 atoms, 128 k-points, spin-polarised, light settings) on 4 vCPUs (AMD EPYC), summing to 5.5 min.", "r²SCAN relaxation (6 atoms, 256 k-points, 5 steps): 15 s on 4 vCPUs (AMD EPYC).", "r²SCAN single point with band energies (6 atoms, 324 k-points, bands at 175 k-points): 16 s on 4 vCPUs (AMD EPYC).", "r²SCAN single point with density of states (6 atoms, 243 k-points, 1,944-point k-mesh for the density of states): 12 s on 4 vCPUs (AMD EPYC).", "r²SCAN+SOC single point with density of states (6 atoms, 243 k-points, 1,944-point k-mesh for the density of states): 22 s on 16 vCPUs (AMD EPYC).", "Together these used 31 vCPU-minutes."]}}